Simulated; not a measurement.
{"title": "Diffusion of Sc through NiAl, by Al vacancies", "series": ["Guests in NiAl, on the Al site", "Sc in intermetallic compounds, on a host atom's site"], "method": "Plane-wave PAW DFT in our DFT code, in a neutral periodic cell of the ideal crystal, of fixed size, at 0 K, with no zero-point energy or spin–orbit coupling. The learned potential PET-OMat-S 1.0 proposed starting structures, and gives none of the values. r²SCAN relaxed them with quicker settings: a 2×2×2 k-mesh, a smearing of 0.2 eV, coarser grids, larger cores for a host's late metals, and plane waves that fade out around 390 eV. r²SCAN's energies are single points at those structures, on a 6×6×6 mesh (interpolated from a coarser one) with that cutoff at 510 eV and a search for lower electronic and magnetic states, and are extrapolated from a smearing of 0.1 eV to none. PBEsol, RPBE and optB86b-vdW gave single points on the coarse mesh, with spin only where r²SCAN has moments and with those structures stretched to each one's own lattice, and take r²SCAN's correction for the mesh.", "search": "The potential found 10 forms and tried 56 paths between them. r²SCAN then made 16 relaxations, screened the saddles that could matter by single points, and made 3 climbing-image elastic bands, from bent starts. No saddle's vibrations were calculated. The search allows one vacancy, within 5.2 Å of the guest, and at most one host atom on a wrong site, so it leaves out clusters of vacancies. This is diffusion through the perfect lattice, while in a real film grain boundaries are often much faster.", "definitions": "The migration barrier is the highest saddle of the lowest path found on which the guest can travel without end, over the defect's lowest form. The pair has to travel as a whole, so the vacancy must also get round the guest, or leave it and come back. A binding energy is positive where the two attract. The activation energies are the highest saddle over the lone guest on its site, with and without the cost of making the vacancy, and hold at low temperature while few guests are paired. But where a vacancy costs less than the binding energy, most guests on these sites are paired in equilibrium, so the one with equilibrium vacancies counts from the pair, and equals the migration barrier. Clusters aren't allowed for. A guest that prefers another sort of site has to pay that difference too. A removed host atom goes to a reservoir at either of two limits. Each is where the host meets that pure element (face-centred cubic Ni; face-centred cubic Al) or, if that comes first, where the other element's vacancies cost nothing. Each method has its own limits, which are named as in r²SCAN. These are outer bounds, which ignore antisites, the host's other compounds and any that the guest would form. A relaxation volume is by how much the defect would swell a free crystal, and directions are on the conventional cell's three axes.", "known_errors": "Against measurements, the main method's activation energies with equilibrium vacancies, taken at a pure element's chemical potential or midway between the two and not at these records' narrower limits, were 51% off on average (2.25 eV, and at worst 101% too high, for Mo in MoSi₂) for 10 cases in TiC, ZrC, NbC, NiAl, MoSi₂, TiSi₂, CoSi₂ and TiN, and 9 were too high. That misses our mark for the values. The other functionals erred alike. The cell's size and the search's limits explain a part. The rest, which wasn't tested, is probably that real samples are off stoichiometry, and diffuse by clusters of defects or along boundaries. So diffusion in a real film may be many decades faster. The barrier wasn't checked apart from the other terms. In tests, a final mesh 1.6 times as dense moved 9 barriers by 0.01 eV on average (0.4% of their size, and 0.03 eV at most), and 21 vacancies' formation energies by 0.03 eV on average (1.4% of their size, and 0.13 eV at most). Cells of twice the size moved 14 barriers by 0.09 eV on average (3.0% of their size, and 0.39 eV at most), and 12 vacancies' formation energies by 0.07 eV on average (2.3% of their size, and 0.29 eV at most). VASP in our DFT code's place moved 7 barriers by 0.01 eV on average (0.3% of their size, and 0.02 eV at most), and 4 vacancies' formation energies by 0.01 eV on average (0.3% of their size, and 0.02 eV at most). The search can miss a lower path or form. Of 53 routes that a test searched again, twice as hard and with other potentials, 4 ended with a saddle or a resting form over 0.1 eV lower, and 2 with one that much higher, by up to 23% of the barrier. Binding energies are less sure in proportion. The denser mesh moved 7 of them by 0.03 eV on average (9% of their size, and 0.06 eV at most), and the larger cells moved 10 by 0.04 eV (10%, and 0.14 eV at most).", "doubts": ["Some of these results are doubtful; see the notes after them."], "host": {"name": "NiAl", "structure": "CsCl type", "space_group": "Pm-3m (221)", "r²SCAN lattice constants, Å": [2.864, 2.864, 2.864], "r²SCAN bulk modulus, GPa": 176, "supercell": "108 sites, at least 12.15 Å from their images", "formation energy, eV per atom": {"r²SCAN": -0.67, "PBEsol": -0.67, "RPBE": -0.64, "optB86b-vdW": -0.66}, "r²SCAN mean Bader charges, e": {"Ni": -1.94, "Al": 1.94}, "r²SCAN chemical potentials, in eV from the pure elements'": {"Ni-rich": {"Ni": 0.0, "Al": -1.35}, "Al-rich (where Ni vacancies cost nothing)": {"Ni": -1.06, "Al": -0.29}}}, "values": {"migration barrier, eV": {"r²SCAN": 2.24, "PBEsol": 2.12, "RPBE": 1.86, "optB86b-vdW": 1.92}, "vacancy's formation energy, eV": {"against pure Al": {"r²SCAN": 2.3, "PBEsol": 2.22, "RPBE": 2.09, "optB86b-vdW": 2.13}, "Ni-rich": {"r²SCAN": 0.96, "PBEsol": 0.88, "RPBE": 0.81, "optB86b-vdW": 0.82}, "Al-rich (where Ni vacancies cost nothing)": {"r²SCAN": 2.01, "PBEsol": 2.0, "RPBE": 1.86, "optB86b-vdW": 1.88}}, "activation energy with equilibrium vacancies, eV": {"Ni-rich": {"r²SCAN": 2.84, "PBEsol": 2.69, "RPBE": 2.36, "optB86b-vdW": 2.44}, "Al-rich (where Ni vacancies cost nothing)": {"r²SCAN": 3.89, "PBEsol": 3.81, "RPBE": 3.4, "optB86b-vdW": 3.51}}, "the lone vacancy": "It rebuilds itself, which gains 0.47 eV in r²SCAN with the quicker settings. Empty or shared site: Ni. An atom of Ni stands on a site of Al.", "binding energy of the lowest pair, eV": {"r²SCAN": 0.36, "PBEsol": 0.31, "RPBE": 0.31, "optB86b-vdW": 0.3}, "activation energy at a fixed concentration of vacancies, eV": {"r²SCAN": 1.88, "PBEsol": 1.81, "RPBE": 1.55, "optB86b-vdW": 1.63}, "the path's highest hop that moves the guest": {"in which": "the guest moves 2.42 Å", "its top over the lowest pair, eV": {"r²SCAN": 1.24, "PBEsol": 1.25, "RPBE": 1.04, "optB86b-vdW": 1.14}}, "directions": "That barrier is for travel in all three dimensions.", "agreement": "r²SCAN, PBEsol, RPBE and optB86b-vdW put the migration barrier from 1.86 to 2.24 eV, a spread of 17% of r²SCAN's value."}, "rates": {"about": "Each is log₁₀ of a rate in s⁻¹, as ν exp(−E/kT) with that functional's energy. ν is 5.8 THz, the frequency in a sine-shaped well of the limiting hop's r²SCAN height, length and mass. That leaves out the entropy and the number of equivalent hops, which can add two or more decades, and an error of 0.1 eV is 0.75 decades at 400 °C.", "one pair's passages over the highest saddle": {"100 °C": {"r²SCAN": -17.4, "PBEsol": -15.9, "RPBE": -12.3, "optB86b-vdW": -13.2}, "400 °C": {"r²SCAN": -4.0, "PBEsol": -3.1, "RPBE": -1.1, "optB86b-vdW": -1.6}, "800 °C": {"r²SCAN": 2.3, "PBEsol": 2.8, "RPBE": 4.0, "optB86b-vdW": 3.7}}}, "the lowest form, in r²SCAN": {"form": "The guest is on a site of Al, 0.31 Å from its centre. Empty or shared site: Ni (2.2 Å from the guest). An atom of Ni (2.6 Å from the guest) stands on a site of Al.", "guest's nearest atoms' distances, Å": {"Ni": [2.5, 2.5, 2.56, 2.59, 2.62, 2.67, 2.67, 2.73], "Al": [2.86, 2.86, 2.99, 2.99, 3.12]}, "guest's Bader charge, e": 1.52, "guest's Bader volume, Å³": 9.8, "guest's moment, μB": 0.0, "relaxation volume, Å³": 0.2, "atoms around the guest (x y z from it, Å)": "Ni 1.66 -1.45 1.17; Ni -1.45 1.66 1.17; Ni 1.60 1.60 1.19; Ni 0.08 0.08 2.58; Ni -1.37 -1.37 -1.76; Ni 1.53 -1.36 -1.70; Ni -1.36 1.53 -1.70; Ni 1.52 1.52 -1.69; Al -2.84 0.10 -0.30; Al 0.10 -2.84 -0.30; Al 0.09 2.97 -0.28; Al 2.97 0.09 -0.28; Al 0.09 0.09 -3.12"}, "the highest saddle, in r²SCAN": {"on a hop in which": "an atom of Al moves 2.81 Å", "that atom's nearest atoms' distances, Å": {"Ni": [2.28, 2.28, 2.29, 2.29]}, "guest's nearest atoms' distances, Å": {"Ni": [2.51, 2.52, 2.55, 2.56, 2.6, 2.6, 2.61, 2.61], "Al": [2.86, 2.9, 2.93, 2.93, 2.98, 3.05]}, "guest's Bader charge, e": 1.5, "guest's Bader volume, Å³": 9.4, "guest's moment, μB": 0.0, "relaxation volume, Å³": 7.3, "atoms around the guest (x y z from it, Å)": "Ni -1.49 -1.51 1.35; Ni -1.49 1.51 1.35; Ni 1.48 -1.71 1.18; Ni 1.48 1.70 1.20; Ni 1.45 1.48 -1.57; Ni 1.45 -1.48 -1.57; Ni -1.49 1.45 -1.58; Ni -1.49 -1.44 -1.58; Al 2.86 0.00 -0.06; Al -2.90 0.00 -0.11; Al -0.05 2.93 -0.15; Al -0.06 -2.93 -0.15; Al -0.01 0.00 -2.98; Al 1.38 -0.01 2.72"}, "path": {"about": "Energies here are r²SCAN's with the quicker settings, over form A, which is the lowest with the final ones. These hops can be repeated without end, and each round advances the guest by 1.65 Å along [1 -1 -1] on average.", "forms": {"A": {"energy, eV": 0.0, "form": "The guest is on a site of Al, 0.31 Å from its centre. Empty or shared site: Ni (2.2 Å from the guest). An atom of Ni (2.6 Å from the guest) stands on a site of Al."}, "B": {"energy, eV": 0.76, "form": "The guest is on a site of Al, 0.22 Å from its centre. Empty site: Al (2.6 Å from the guest)."}, "C": {"energy, eV": 0.82, "form": "The guest is on a site of Al, 0.02 Å from its centre. Empty site: Al (4.0 Å from the guest)."}}, "hops": [{"from": "A", "to": "B", "in which": "an atom of Ni moves 2.58 Å", "top, eV": 1.55}, {"from": "B", "to": "C", "in which": "an atom of Al moves 2.81 Å", "top, eV": 2.22}, {"from": "C", "to": "B", "in which": "an atom of Al moves 2.81 Å", "top, eV": 2.22}, {"from": "B", "to": "B", "in which": "the guest moves 2.42 Å", "top, eV": 1.23}, {"from": "B", "to": "A", "in which": "an atom of Ni moves 2.58 Å", "top, eV": 1.55}]}, "notes_on_the_results": {"doubts": ["A host atom's hop limits the path, and atoms can take wrong sites well under its top. Cycles with two host atoms on wrong sites weren't tried, so the barrier is an upper bound."]}, "run_times": ["r²SCAN relaxation of the perfect supercell, in our DFT code (108 atoms): 32 s on 16 vCPUs (AMD EPYC).", "r²SCAN single points at the full cutoff, on the fine mesh with a search for lower electronic states, and on the coarse mesh, in our DFT code, 2 runs (107 to 108 atoms): 1,017 to 1,209 s each on 16 vCPUs (AMD EPYC).", "single points in PBEsol, RPBE, optB86b-vdW, in our DFT code, 2 runs (107 to 108 atoms): 93 to 97 s each on 8 vCPUs (AMD EPYC).", "relaxations of a reference crystal or molecule in each functional, in our DFT code, 8 runs (1 to 2 atoms): 6 to 23 s each on 8 vCPUs (AMD EPYC, Intel Xeon).", "a search for forms and paths with the learned potential PET-OMat-S 1.0, which only proposes structures (107 atoms): 569 s on 8 vCPUs (AMD EPYC).", "a stretch of the search for the lowest path, which is many r²SCAN relaxations and elastic bands, in our DFT code (107 atoms): 64 s on one H100.", "r²SCAN single points at the full cutoff, on the fine mesh with a search for lower electronic states, and on the coarse mesh, in our DFT code, 4 runs (107 to 108 atoms): 46 to 56 s each on one H100.", "single points in PBEsol, RPBE, optB86b-vdW, in our DFT code, 2 runs (107 to 108 atoms): 12 to 26 s each on one H100.", "a search for single sites' forms with the learned potential PET-OMat-S 1.0, which only proposes structures, 2 runs (107 to 108 atoms): 50 to 195 s each on 4 vCPUs (AMD EPYC).", "r²SCAN relaxations of one site, in our DFT code, 2 runs (107 to 108 atoms): 54 to 59 s each on 8 vCPUs (AMD EPYC)."]}